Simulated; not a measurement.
{"formula": "Rb2LiNiCl6", "space_group": "P-3m1", "property": "plasma frequency and Fermi velocity", "method": {"name": "r²SCAN+U+rVV10 (U = 2.4 eV on Ni)", "program": "The DFT code and BoltzTraP2 26.3.1", "known_error": "In our tests on 28 metals, its plasma frequencies missed the measured ones by 13% in the median and were mostly too high, most of all in the magnets Fe and FeSn, at 1.7 and 2.6 times the measured."}, "notes": ["BoltzTraP2 interpolated the bands from 303 irreducible k-points. The sums over the Fermi surface are at 300 K, without spin–orbit coupling. The plasma frequency is Drude's, unscreened. All electrons are taken to have one mean free path λ, which isn't calculated. Correlations that make electrons heavier are left out.", "These figures depend on the U, and this method can leave a real Mott insulator metallic.", "These are the figures of the magnetic order that is given, and can change much with that order.", "The remaining notes are on the crystal's structure and ground state.", "r²SCAN+U+rVV10 can choose the wrong magnetic order, or give one to a crystal that really has none."], "caution": "Some of these results are doubtful; see the notes after them.", "values": {"plasma_frequency_eV": 1.04, "rms_fermi_velocity_1e5_m_per_s": 2.09, "resistivity_times_mean_free_path_1e-16_ohm_m2": 97.0, "lowest_plasma_frequency_eV": 0.15, "highest_plasma_frequency_eV": 1.27, "resistivity_times_mean_free_path_along_best_axis_1e-16_ohm_m2": 65.2, "resistivity_times_mean_free_path_along_worst_axis_1e-16_ohm_m2": null, "spin_polarisation_of_current_percent": 100}, "structure": {"cell": {"a": 6.794, "c": 5.929}, "sites": [["Rb", "2d", "1/3", "2/3", 0.257], ["Li", "1a", 0, 0, 0], ["Ni", "1b", 0, 0, 0.5], ["Cl", "6i", 0.1616, 0.8384, 0.7308]], "relaxed_in": "r²SCAN+U+rVV10 (U = 2.4 eV on Ni)", "starting_structure": "a calculated one, made by putting other elements into a structure from the Materials Project or the Crystallography Open Database and relaxing it with the learned potential PET-OMat"}, "ground_state": {"method": "r²SCAN+U+rVV10", "program": "dft", "energy_above_hull_meV_per_atom": 44, "magnetic_order": "ferromagnetic", "kind_of_order_is_decided_in_this_method": false}, "notes_on_the_results": {"notes": ["The plasma frequency is 1.27 eV in the ab plane and 0.15 along c, with a root mean square of 1.04.", "The resistivity times λ is 65.2 × 10⁻¹⁶ Ω m² in the ab plane and 4100 along c, with a harmonic mean of 97.0. A product of over 999 isn't given as a value, since it is only rough, and the k-mesh's noise can make it far too low.", "The mean plasma frequency is 1.04 eV for the majority spin and 0.00 eV for the minority spin, which add in squares. In these sums the two spins have 0.22 and 0.00 states per eV and atom. With one relaxation time, the current's spin polarisation is 100%, in favour of the majority spin.", "A plasma frequency under 0.2 eV may be mostly the k-mesh's noise.", "In this method it has few carriers, whose number rests on a slight overlap of the bands, so these figures are only rough.", "The remaining notes are on the crystal's structure and ground state.", "The magnetic order is undecided, since the lowest states are too close to rank with confidence.", "The crystal comes out as a metal with its U, which suits insulators: a U favours moments, and an order of charges or orbitals that would open a gap can be missed."]}, "run_times": {"this_property": ["r²SCAN+U+rVV10 single point with band energies, 5 runs (10 atoms, 486 k-points, spin-polarised): from 22 s (bands at 119 k-points) to 40 s (bands at 320 k-points) on 16 vCPUs (Intel Xeon), summing to 2.9 min.", "BoltzTraP2, band interpolation and Boltzmann transport, 3 runs (10 atoms): from 4 s (6 bands, 51 irreducible k-points) to 5 s (7 bands, 303 irreducible k-points) on 4 vCPUs (AMD EPYC), summing to 14 s.", "Together these used 48 vCPU-minutes."]}}